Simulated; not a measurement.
{"formula": "Pb4Zr3TiO12", "space_group": "P1", "property": "point defect", "of": {"defect": "Tl on Pb's site", "site": ["Pb", "1a", 0.2376, 0.5019, 0.7444]}, "method": {"name": "DD-RSH-CAM supercell at one k-point, with the atoms held where r²SCAN left them after a search in PBEsol, and corrected for its size", "program": "VASP 6.6.1, with our DFT code for the band gap and the permittivities, and pydefect 0.10.1 for the correction", "known_error": "Four deep acceptors' levels were 0.4 to 1.2 eV deeper than measured."}, "notes": ["Spin–orbit coupling is left out, and could move a level in the 6p shell of Tl by half an eV or more, though hardly one in its 6s shell.", "Only the nearest neighbours are listed, so longer bonds may be left out.", "The remaining notes are on the crystal's structure and ground state.", "In a wide-gap oxide of Ti, V, Nb, Ta, Mo or W, the gap in r²SCAN is typically 0 to 15% below the measured edge of absorption, by our tests.", "With spin–orbit coupling a gap in r²SCAN is usually too narrow, so it needn't be nearer the real one than the gap without."], "caution": "Some of these results are doubtful; see the notes after them.", "structure": {"cell": {"a": 5.81, "b": 5.876, "c": 10.075, "alpha": 73.4, "beta": 90.15, "gamma": 60.12}, "sites": [["Pb", "1a", 0, 0, 0], ["Pb", "1a", 0.2376, 0.5019, 0.7444], ["Pb", "1a", 0.4798, 0.0087, 0.476], ["Pb", "1a", 0.7277, 0.5178, 0.2364], ["Zr", "1a", 0.1369, 0.6946, 0.3721], ["Zr", "1a", 0.6442, 0.6903, 0.8777], ["Zr", "1a", 0.892, 0.1885, 0.6255], ["Ti", "1a", 0.3901, 0.1994, 0.1219], ["O", "1a", 0.0122, 0.8871, 0.5159], ["O", "1a", 0.0321, 0.3847, 0.0228], ["O", "1a", 0.0361, 0.3901, 0.4848], ["O", "1a", 0.2971, 0.8864, 0.7402], ["O", "1a", 0.3059, 0.9024, 0.2602], ["O", "1a", 0.3111, 0.3876, 0.2541], ["O", "1a", 0.5038, 0.9061, 0.0148], ["O", "1a", 0.5144, 0.39, 0.5116], ["O", "1a", 0.5263, 0.3901, -0.0004], ["O", "1a", 0.7748, 0.9036, 0.2382], ["O", "1a", 0.8227, 0.8853, 0.7706], ["O", "1a", 0.82, 0.3858, 0.7708]], "relaxed_in": "r²SCAN", "starting_structure": "a calculated one from the Materials Project"}, "values": {"host_band_gap_eV": 4.45, "stable_charges": [1, -1], "transition_levels": [{"charges": "+1/-1", "above_valence_band_eV": 1.05, "below_conduction_band_eV": 3.4}]}, "ground_state": {"method": "r²SCAN", "program": "our DFT code", "energy_above_hull_meV_per_atom": 35, "magnetic_order": "none"}, "notes_on_the_results": {"notes": ["Charges from +1 to −1 were calculated, in a supercell of 60 atoms whose images lie 10.1 Å apart. There, at one mean-value k-point, away from Γ, VASP relaxed eleven defect structures with PBEsol, and then, with r²SCAN, the best at each charge that the defect held. A relaxation stops, often at its first step in the second functional, once it is predicted to gain under 4 meV more in the first or 8 meV in the second, and that gain is counted. One that runs out of steps may have up to 50 meV left. The size correction (after Kumagai and Oba) uses a static permittivity of 36 to 136 by axis. Of three sites it is on the one that is lowest at a charge of −1, by 0.08 and 0.13 eV in PBEsol. Its other charges were started only there, and on another site its levels may differ. Of the four sites that Pb has, only three were calculated.", "VASP then ran DD-RSH-CAM on four of the defect's structures and on the perfect cell, with the atoms held. Those are the states that were stable in r²SCAN or might become so, and the hybrid hasn't tested any other charge. The valence-band top is the perfect cell's highest level, moved by r²SCAN's step from its k-point to the true top, and the gap of 4.4 eV is DD-RSH-CAM's by our DFT code. These values leave out spin–orbit coupling, which narrows the ground state's gap by 0.10 eV. DD-RSH-CAM's share of exact exchange falls from 100% at short range to 17% at long range, which is the inverse of the crystal's electronic permittivity, and is half way between at 0.4 Å. Where a band edge is made of d levels whose shell isn't full, DD-RSH-CAM's gap can be far too wide: by 1 to 3 eV in the monoxides from MnO to NiO (Liu et al., 2020, J. Phys.: Condens. Matter 32, 015502). In our tests it is 0.7 eV too wide in TiO₂, whose shell is empty, and in LiCoO₂, whose cobalt has no moment, it is 6.5 eV where HSE06 gives 4.2.", "As the Fermi level rises through the gap, the defect's charge goes from +1 to −1. (+1/−1) lies 1.05 eV above the valence-band top and 3.40 eV below the conduction-band bottom. It takes more than one electron at once (negative U), and there the charge 0 lies 0.21 eV higher.", "Counting from the valence-band top, the study from r²SCAN's energies, in HSE06's gap of 4.0 eV, has (+1/−1) at 0.89 eV. That puts (+1/−1) 3.08 eV below HSE06's conduction-band bottom.", "At a charge of −1, it has 12 O at 2.80 to 3.22 Å, where Pb had 9 O at 2.43 to 3.22 Å, and lies 0.3 Å off the site. At a charge of +1, it has 6 O at 2.33 to 2.48 Å, where Pb had 6 O at 2.43 to 2.89 Å.", "Another form of this crystal is 4 meV per atom lower, so this one may be unstable to a distortion that this supercell can't hold."]}, "run_times": {"this_property": ["Our DFT code, r²SCAN DFPT permittivity and Born charges with their ground state (20 atoms, 32 k-points, further k-points of its own for the field's response): 74 s on 16 vCPUs (AMD EPYC).", "Our DFT code, RPA@r²SCAN dielectric matrix at one q-point with its ground state (20 atoms, 4 k-points, 1,174 empty bands, 150 eV screening cutoff): 74 s on 16 vCPUs (AMD EPYC).", "Our DFT code, DD-RSH-CAM single point (20 atoms, 24 k-points): 2.2 min on 16 vCPUs (AMD EPYC).", "Our DFT code, DD-RSH-CAM's screened stand-in single point with band energies (20 atoms, 24 k-points, bands at 3 k-points): 2.9 min on 16 vCPUs (AMD EPYC).", "Our DFT code, r²SCAN single point (20 atoms, 32 k-points): 38 s on 4 vCPUs (Intel Xeon).", "Our DFT code, HSE06 single point with band energies (20 atoms, 24 k-points, bands at 3 k-points): 2.1 min on 16 vCPUs (AMD EPYC).", "Our DFT code, r²SCAN single point with band energies (20 atoms, 75 k-points, bands at 4 k-points): 14 s on 16 vCPUs (AMD EPYC).", "Our DFT code, r²SCAN DFPT Γ-point phonons, permittivity and Born charges with their ground state (20 atoms, 32 k-points, further k-points of its own for the field's response): 1.8 min on 16 vCPUs (AMD EPYC).", "Our DFT code, r²SCAN DFPT Γ-point phonons with their ground state (20 atoms, 140 k-points): 4.0 min on 16 vCPUs (AMD EPYC).", "pydefect, finite-size charge corrections, 19 runs: 2 to 3 s each on 4 vCPUs (AMD EPYC), summing to 45 s.", "Its runs, timed or not, include those on the perfect crystal, and the semilocal search for the defect's structures."]}}